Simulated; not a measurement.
{"formula": "K2AcPuO6", "space_group": "P2_1/c", "property": "magnetic ground state among collinear orders", "method": {"name": "r²SCAN", "program": "dft", "known_error": "On compounds of Ce, Yb and the actinides in our tests, it told rightly whether a magnet has a net moment or is an antiferromagnet in 29 of 41, and gave moments to 30 of 43 that have no magnetic order."}, "notes": ["The moments are spins alone, and a site's is that within a sphere whose radius is about 0.4 of its atom's shortest bond.", "A label such as O1 counts that element's sites, in the structure's order.", "The values with spin–orbit coupling rest on a further run, with no atom moved and the spins started along c. All the others leave it out. A small change in an actinide's spin doesn't show that the coupling matters little.", "A partly filled 5f shell has several states in r²SCAN, and a calculation can end in one that is up to 0.1 eV per atom above the lowest, with another gap and another ranking of the magnetic orders.", "The moments on plutonium are the spins alone, without the orbital moment, which opposes the spin and is usually as large or larger. The real moments on plutonium, and their order, may be quite different, or they may vanish.", "r²SCAN puts the filled 5f levels of plutonium too high and the empty ones too low, so the real gap may be much wider than r²SCAN's, as it was by 1.5 to 2 eV in our tests of three dioxides.", "With spin–orbit coupling a gap in r²SCAN is usually too narrow, so it needn't be nearer the real one than the gap without."], "caution": "Some of these results are doubtful; see the notes after them.", "values": {"magnetic_order": "antiferromagnetic", "kind_of_order_is_decided_in_this_method": true, "net_moment_μB_per_formula_unit": 0.0, "site_moments_μB": {"Pu": [1.19, -1.19], "O1": [0.06, -0.06], "O2": [0.06, -0.06], "O3": [0.06, -0.06]}, "with_spin_orbit": {"sizes_of_spin_moments_μB": {"Pu": 1.1}}, "without_it_on_the_same_k_points": {"sizes_of_spin_moments_μB": {"Pu": 1.19}}, "list_of_orders": [{"order": "the ground state's order (spins opposed in half of the Pu–Pu pairs at 6.23 Å)", "energy_meV_per_magnetic_atom": -2.7}, {"order": "spins opposed in 1/3 of the Pu–Pu pairs at 6.23 Å", "energy_meV_per_magnetic_atom": -0.9}, {"order": "parallel spins", "energy_meV_per_magnetic_atom": 0}, {"order": "spins opposed in 2/3 of the Pu–Pu pairs at 6.23 Å", "energy_meV_per_magnetic_atom": 0.1}]}, "structure": {"cell": {"a": 6.232, "b": 6.235, "c": 10.784, "beta": 125.13}, "sites": [["K", "4e", 0.2537, 0.0188, 0.7504], ["Ac", "2a", 0, 0, 0], ["Pu", "2d", 0.5, 0, 0.5], ["O", "4e", 0.2181, 0.0117, 0.2765], ["O", "4e", 0.2759, 0.6942, 0.0292], ["O", "4e", 0.34, 0.2448, 0.0313]], "relaxed_in": "r²SCAN", "starting_structure": "a calculated one from the Alexandria database"}, "ground_state": {"method": "r²SCAN", "program": "dft", "energy_above_hull_meV_per_atom": 0}, "notes_on_the_results": {"notes": ["By their coarse meshes of k-points, the list's energies can be several meV off.", "Spins are opposed in half of the Pu–Pu pairs at 6.23 Å and in all at 8.82 Å. The spins form alternating (1 0 −2) layers, 5.1 Å apart. With its spins parallel, the net moment is 1.00 μB per formula unit, which counts the spin outside the spheres too.", "This is the lowest state found from nine collinear starts. The list's distances and energies, per Pu, are from rougher runs with fewer k-points, on the structure relaxed from parallel spins. With the full k-points, and relaxed only where that promised a gain, this state lies 2.7 meV per Pu below parallel spins. Relaxing this order promised next to no gain, so its structure is the one to which the parallel start relaxed. The list leaves out the state without moments, which lies at +702.", "The ground state's band edges weren't searched for again with spin–orbit coupling, so its gap with that may be too wide."]}}